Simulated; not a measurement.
{"formula": "Zn2NCl", "space_group": "Pna2_1", "property": "large polarons", "method": {"name": "r²SCAN, by Fröhlich's model and Feynman's solution of it, from the band masses, the Born charges and the vibrations at Γ", "program": "dft", "known_error": "In our tests on six simple semiconductors and halides, the electrons' coupling lay within 20% of the value that follows from measurements in five (listed by Devreese, arXiv:cond-mat/0004497) and was half of it in CuCl (whose measured phonon we took from memory), and holes, edges of d or f bands and compounds of Pb, Bi or Po weren't tested."}, "notes": ["Masses are in electron masses, at the polar phonons' energy from each band edge, and α is the Fröhlich coupling. The model leaves out short-range forces, which can trap a carrier whatever its α.", "Here k is in the reciprocal vectors of the cell that is given.", "The remaining notes are on the crystal's structure and ground state.", "The gap in r²SCAN is typically 20 to 30% too narrow, by our tests."], "caution": "Some of these results are doubtful; see the notes after them.", "values": {"electron_frohlich_coupling": 2.17, "electron_polaron_binding_meV": 56, "electron_polaron_mass_m_e": 0.43, "hole_frohlich_coupling": 5.59, "hole_polaron_binding_meV": null, "hole_polaron_mass_m_e": null, "mean_longitudinal_polar_phonon_meV": 25}, "structure": {"cell": {"a": 6.117, "b": 7.412, "c": 5.95}, "sites": [["Zn", "4a", 0.0169, 0.0263, 0], ["Zn", "4a", 0.1096, 0.6671, 0.1895], ["N", "4a", 0.082, 0.1288, 0.7237], ["Cl", "4a", 0.0856, 0.615, 0.733]], "relaxed_in": "r²SCAN", "starting_structure": "a calculated one from the Materials Project"}, "ground_state": {"method": "r²SCAN", "program": "dft", "energy_above_hull_meV_per_atom": 0, "magnetic_order": "none"}, "notes_on_the_results": {"notes": ["ε∞ is 4.34 and ε₀ is 18.1, and 1/ε∞ − 1/ε₀, as a mean over directions, is 0.168. The longitudinal polar modes that screen most lie between 12 and 88 meV. One mean stands for them only roughly.", "Electrons, at Γ: the conductivity mass is 0.28, and α uses ⟨√m⟩² = 0.28. Summed over the polar modes, α is 2.17, and with a mean phonon of 25 meV the length √(ħ/2mω) is 23.2 Å. The polaron is bound by 56.3 meV, and its mass is 0.43.", "Holes, at a point near k = (0, 0.08, 0): the conductivity mass is 1.5, and α uses ⟨√m⟩² = 1.8. Summed over the polar modes, α is 5.59, and with a mean phonon of 25 meV the length √(ħ/2mω) is 9.1 Å. The polaron is bound by 156 meV, and its mass is 12. With the band's anisotropy, the coupling adds to the polaron's mass, to first order, as α = 7.32 would in a round band. By direction and band, the masses run from about 0.62 to 5.2 or more, so one mass stands for them only roughly. The polaron's binding and mass count as no value, since so strongly coupled a carrier may well trap itself and hop, which a large polaron's model doesn't describe.", "Each band within 0.12 eV of an edge is calculated out to 0.4 Å⁻¹ from it, and interpolated smoothly between the calculated directions. The conductivity mass is from the carriers' mean squared speed in those bands, by Boltzmann's weights. Their kT is set to two fifths of the phonons' energy, so that a parabolic band's current would be carried at that energy.", "For the coupling and the range of masses, a band is taken as a parabola in each direction, which understates α and the polaron's mass where it flattens further out. Where it doesn't reach the phonons' energy, the parabola is fitted where it comes nearest to that, and is rough. In the coupling, a split-off band counts by its Boltzmann factor at 300 K, or is left out if it's over 0.04 eV away and flat in some direction. A polaron's mass is the conductivity mass times the factor that Feynman's whole solution gives for the ellipsoid that best fits its band.", "The lowest vibration at Γ, at 8i cm⁻¹, is too near zero to tell whether the crystal would distort."]}, "run_times": {"this_property": ["r²SCAN DFPT Γ-point phonons, permittivity and Born charges with their ground state (16 atoms, 72 k-points, further k-points of its own for the field's response): 3.7 min on 16 vCPUs (AMD EPYC).", "r²SCAN single point with band energies, 2 runs (16 atoms, 36 k-points): 10 s (bands at 56 k-points) and 15 s (bands at 98 k-points) on 16 vCPUs (AMD EPYC).", "Together these used 66 vCPU-minutes."]}}